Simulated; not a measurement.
{"formula": "Zr5AlSn2", "space_group": "I4/mcm", "property": "magnetic ground state among collinear orders", "method": {"name": "r²SCAN", "program": "dft", "known_error": "On metals with no moment on V to Ni or in an f shell in our tests, it told rightly whether a magnet has a net moment or is an antiferromagnet in 4 of 7, gave moments to 7 of 18 that have no magnetic order, and made weak magnets' moments several times too large."}, "notes": ["The moments are spins alone, and a site's is that within a sphere whose radius is about 0.4 of its atom's shortest bond.", "A label such as Zr2 counts that element's sites, in the structure's order.", "The values with spin–orbit coupling rest on a further run, with no atom moved and the spins started along c. All the others leave it out."], "caution": "Some of these results are doubtful; see the notes after them.", "structure": {"cell": {"a": 11.233, "c": 5.537}, "sites": [["Zr", "4b", 0, 0.5, 0.25], ["Zr", "16k", 0.077, 0.2146, 0], ["Al", "4a", 0, 0, 0.25], ["Sn", "8h", 0.1637, 0.6637, 0]], "relaxed_in": "r²SCAN", "starting_structure": "a calculated one from the Materials Cloud three-dimensional crystals database, as copied in the data set Massive Atomic Diversity"}, "values": {"magnetic_order": "ferromagnetic", "kind_of_order_is_decided_in_this_method": false, "net_moment_μB_per_formula_unit": 0.45, "magnetisation_T": 0.03, "site_moments_μB": {"Zr2": 0.06}, "spin_polarisation_at_fermi_level_percent": -26, "with_spin_orbit": {"net_spin_moment_μB_per_formula_unit": 0.73}, "without_it_on_the_same_k_points": {"net_spin_moment_μB_per_formula_unit": 0.73}}, "ground_state": {"method": "r²SCAN", "program": "dft", "energy_above_hull_meV_per_atom": 0}, "notes_on_the_results": {"notes": ["The polarisation is averaged over about 0.1 eV, and is negative since it favours the minority spin.", "The magnetic order is undecided, since the lowest states are too close to rank with confidence. One of them has no moments, and the values are for another. DFT often gives a metal weak moments that the real one lacks, so this one's may not be real.", "This is the lowest state found from seven collinear starts. With the full k-points, and relaxed only where that promised a gain, the best other state, which has no moments, lies 0.2 meV per magnetic atom higher. The atoms that count as magnetic here are 4/5 of the Zr."]}}